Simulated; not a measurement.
{"formula": "Sn2Sb", "space_group": "I4/mmm", "property": "Mössbauer parameters", "of": {"nucleus": "119Sn"}, "method": {"name": "r²SCAN+rVV10", "program": "dft", "known_error": "In our tests its isomer shifts missed 27 measured ones by 0.12 mm/s on average, and its splittings were typically a quarter off, and too large for tin(II)."}, "notes": ["The parameters are for atoms at rest. Velocities are for the γ ray of 23.87 keV. The splitting has the sign of eQVzz, for the excited level's tabulated quadrupole moment Q of −132 mb (Stone, IAEA, INDC(NDS)-0833, 2021).", "The isomer shift is against CaSnO₃ or SnO₂, from the density at the nucleus by a straight line that is fitted to the measured shifts of 27 sites. How well it ranks similar crystals hasn't been tested.", "Spin–orbit coupling is left out, which can move the gradients at and beside Sn and Sb. In our tests it moved some heavy elements' by next to nothing, and Bi's in Bi₂Se₃ by over half."], "values": {"sites": {"Sn": {"isomer_shift_mm_per_s": 3.0, "quadrupole_splitting_mm_per_s": 0.03}}}, "structure": {"cell": {"a": 3.815, "c": 11.161}, "sites": [["Sn", "4e", 0, 0, 0.3471], ["Sb", "2a", 0, 0, 0]], "relaxed_in": "r²SCAN+rVV10", "starting_structure": "a calculated one from the Alexandria database"}, "ground_state": {"method": "r²SCAN+rVV10", "program": "dft", "energy_above_hull_meV_per_atom": 193, "magnetic_order": "none"}, "notes_on_the_results": {"notes": ["At Sn, a coarser mesh of k-points changes the quadrupole splitting by 0.02 mm/s.", "So its gradient, in 10²¹ V/m², isn't given as a value: Vzz = −0.35 along c (towards a neighbouring Sn) and η = 0.", "By Löwdin's projections, Sn's valence shell holds 1.75 s and 2.22 p electrons, of which the p orbital along the axis of Vzz holds 0.75 electrons, and the two across it 0.74 each on average. These counts move charge from anions to cations, so they compare only between sites with like neighbours, and to about 0.03 electron. In our tests an imbalance of under 0.2 electron followed the gradient poorly. In a few test crystals an s electron was worth about +3.6 mm/s of shift, and a p electron −0.4."]}, "run_times": {"this_property": ["r²SCAN+rVV10 single point with electric field gradients (3 atoms, 12,348 k-points): 14 s on 16 vCPUs (Intel Xeon).", "r²SCAN+rVV10 single point with electric field gradients (3 atoms, 5,400 k-points): 34 s on 4 vCPUs (Intel Xeon).", "r²SCAN+rVV10 single point (3 atoms, 2,700 k-points): 22 s on 4 vCPUs (Intel Xeon).", "Together these used 7.5 vCPU-minutes."]}}